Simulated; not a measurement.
{"material": "amorphous SiO₂/largely crystalline HfO₂ with an oxide layer of 50% Mg and 50% Nb, at 10.9×10¹⁴ cations/cm²", "family": "thinner and thicker dipole layers between amorphous silica and largely crystalline hafnia", "design": {"dopant": "Mg", "codopant": "Nb", "share": 50, "cations": 12}, "added_cations_1e14_per_cm2": {"Mg": 5.44, "Nb": 5.44}, "method": "Learned potentials made this structure. NEP89 quenched the two films, and PET-MAD relaxed them, and then, with every mass set to 25 u, melted the middle of the stack at 5000 K, held it at 3200 K for 4.5 ps, cooled it to 1400 K in 9 ps and then to 100 K, and relaxed it. r²SCAN at 500 eV (PAW, Γ point, dipole correction) then relaxed it for up to 12 steps, towards 0.12 eV/Å. Atoms tagged 0 stayed where the potentials put them, and those tagged 2 moved as one body. The undoped stacks' and crystalline oxides' values were calculated beforehand in the DFT code, with the same PAW files. A threshold shift is the vacuum step of a blank, which is the same stack with a layer of HfO₂, less this stack's. The blank's layer has as many cations as this one. What HSE06 adds to the blank is taken from a blank with eight. No cell was tested for whether bonds still join the silica to the hafnia.", "check_against_measurements": "At this dose the method failed its check. With La, Al and Y, mean shifts from the blank were 0.37 V off, where predicting no shift gives 0.29, though the three came out in the measured order. From the stack with no layer, which wasn't the check's zero, they were 0.20 V off. The measured values were interpolated or scaled from other doses, and the other elements and quantities are unchecked at this one. Measured with Mg alone, in other stacks: −0.2 V (Ritzenthaler et al., ICICDT 2015) and −0.5 V (Sato et al., VLSI Symposium 2008), both at unknown doses. No measured shift was compared for Nb.", "limits": "There is no silicon channel, gate metal or fixed charge, and the layer was put at the interface by hand. The potentials have no explicit long-range electrostatics. PET-MAD's energies favour large dipoles more than r²SCAN's do, so it probably exaggerates differences between layers. The slab's free faces can set its gap. The melt's height is fixed by an assumed volume for each oxide, which the added thickness mostly repeats.", "note": "This is one small glass. Its step scatters from glass to glass by 0.6 to 1.2 V, depending on the layer, so only the mean of many is a prediction. A state's shares are as the DFT code divides it among the atoms, and another division would give other shares.", "zero_of_the_shifts": "The blank only adds HfO₂ to HfO₂, which should shift nothing, yet its vacuum step lies 0.41 ± 0.05 V from that of the stack with no layer, for an unknown cause. So the zero of these shifts is unsure by about that much, and those from the blank were mostly more negative than the measured ones. This layer's mean shift is negative from the blank and positive from the stack with no layer, so the calculation doesn't show which way it moves a threshold.", "threshold_shift_of_all_cells_V": {"mean": -0.16, "standard_error": 0.075, "cells": 128, "mean_from_the_stack_with_no_layer": 0.25}, "r2SCAN": {"vacuum_step_hafnia_less_silica_eV": -0.431, "slab_gap_eV": 2.958, "highest_filled_state_shares": {"O": 0.95, "Si": 0.0, "Hf": 0.05, "Mg": 0.0, "Nb": 0.0}, "lowest_empty_state_shares": {"O": 0.3, "Si": 0.01, "Hf": 0.01, "Mg": 0.01, "Nb": 0.68}, "threshold_shift_V": -0.626, "largest_force_left_eV_per_angstrom": 0.208, "dopants": {"Mg": {"effective_coordination_number": 4.53, "oxygen_bond_angstrom": 2.043, "share_of_its_oxygens_on_Si": 0.25, "share_of_its_oxygens_on_Hf": 0.42}, "Nb": {"effective_coordination_number": 4.67, "oxygen_bond_angstrom": 1.919, "share_of_its_oxygens_on_Si": 0.12, "share_of_its_oxygens_on_Hf": 0.44}}, "Si_O_Si_bridges": 44, "oxygens_on_one_Si": 8, "O_O_bonds": 0}, "structure_from_the_learned_potentials": {"cell_angstrom": [10.5, 10.5, 30.0], "elements": "O Si O O Si O O O Si O O O Si Si O O Si O O Si Si Si O O O O O O O Si Si O O Si O Si Si O Si O O O O O O O Si O O Si O Si O Si O Si O O O Si O O O Si O O Si Si O O O O O O Hf O O Hf O Hf O Hf O O Hf O O O O O O Hf O O Hf Hf O O Hf O Hf O O O O O O Hf Hf Hf O Hf O Hf Hf O Hf O O O O Hf O O O Hf Hf O O Hf O O O Hf O O Hf O O O Hf O O O O Mg O Nb Nb O O O Nb Mg O O Mg O Nb O O O Mg O O O O O Nb O O Mg O Nb Mg O O", "tags": "111010011110011110000000011011011100110100001000111110100110100100001011222122221211212122112121111122112111112221121122112212211222121112221221111111111111111111111111111111111", "positions_angstrom": [[10.349, 7.666, 12.566], [9.664, 9.115, 12.207], [5.932, 6.098, 9.147], [5.727, 4.44, 7.317], [6.102, 6.383, 13.409], [9.86, 3.636, 5.917], [4.069, 10.345, 7.656], [7.302, 7.965, 10.327], [1.698, 10.397, 13.467], [7.006, 3.88, 9.731], [5.715, 7.6, 12.377], [3.89, 1.062, 5.313], [5.192, 7.603, 6.101], [5.976, 1.087, 10.936], [0.722, 4.684, 9.65], [3.203, 5.807, 9.158], [1.59, 6.0, 9.277], [2.062, 2.992, 5.666], [9.553, 6.292, 6.075], [6.739, 4.906, 8.474], [4.602, 10.347, 6.11], [10.162, 10.208, 6.543], [0.714, 2.523, 7.853], [4.682, 3.587, 5.229], [3.867, 2.398, 7.572], [8.36, 9.239, 13.132], [1.478, 0.73, 14.901], [0.279, 1.008, 5.746], [8.866, 2.209, 8.958], [8.464, 8.631, 9.411], [3.622, 2.554, 5.952], [1.439, 6.953, 10.622], [7.496, 1.66, 11.134], [5.882, 8.393, 10.999], [6.201, 0.14, 6.278], [4.479, 6.776, 8.945], [1.051, 6.666, 12.198], [0.574, 1.302, 10.265], [4.22, 1.172, 8.598], [3.116, 1.268, 9.798], [7.399, 4.626, 5.341], [4.439, 8.884, 5.403], [8.222, 4.952, 7.788], [5.248, 6.187, 5.306], [5.634, 1.248, 9.352], [1.017, 6.368, 7.782], [5.783, 4.693, 5.724], [9.318, 7.638, 8.411], [6.157, 4.039, 15.077], [0.386, 4.012, 11.081], [5.843, 4.935, 12.607], [2.034, 1.586, 10.951], [0.235, 10.183, 12.792], [8.778, 4.847, 6.241], [4.896, 6.512, 14.514], [7.301, 9.563, 6.78], [8.658, 9.953, 6.002], [2.426, 0.777, 12.291], [7.534, 6.481, 14.045], [10.303, 7.266, 7.166], [5.884, 10.013, 11.345], [10.142, 0.188, 8.097], [4.367, 7.405, 7.471], [8.148, 2.858, 10.24], [7.586, 9.566, 8.383], [0.325, 8.695, 6.512], [10.347, 1.604, 8.864], [0.586, 2.57, 6.238], [9.363, 3.502, 11.096], [6.732, 8.081, 6.378], [9.431, 9.268, 10.581], [4.614, 8.007, 10.029], [8.68, 9.491, 22.757], [5.181, 6.768, 22.956], [1.682, 8.242, 24.342], [0.022, 5.785, 16.836], [3.423, 1.846, 24.766], [10.428, 0.406, 23.236], [5.174, 4.238, 22.759], [10.428, 5.654, 23.242], [8.62, 1.153, 19.587], [5.183, 8.241, 24.346], [10.443, 1.078, 17.06], [1.634, 7.83, 18.809], [6.929, 0.404, 23.243], [4.795, 0.518, 19.107], [6.927, 1.844, 24.771], [3.607, 3.226, 20.583], [10.431, 9.537, 24.709], [1.679, 6.767, 22.954], [9.708, 8.459, 16.201], [6.696, 1.267, 19.075], [1.678, 1.518, 22.95], [6.985, 5.49, 21.14], [8.675, 2.99, 24.347], [1.422, 9.161, 20.554], [1.741, 0.075, 18.97], [6.402, 1.813, 14.195], [0.007, 1.354, 19.088], [6.221, 3.012, 19.74], [1.675, 2.99, 24.343], [6.934, 9.537, 24.719], [2.502, 9.082, 13.871], [9.707, 9.441, 18.68], [3.43, 7.098, 24.766], [7.478, 8.067, 20.561], [3.355, 0.208, 21.129], [1.685, 4.324, 20.67], [8.661, 9.656, 20.488], [3.422, 6.859, 19.332], [10.427, 1.843, 24.767], [3.429, 5.655, 23.241], [8.68, 6.768, 22.955], [3.129, 1.618, 19.57], [10.338, 7.628, 17.854], [8.678, 1.521, 22.953], [3.264, 7.481, 14.882], [0.007, 0.159, 21.04], [3.433, 9.54, 24.717], [10.432, 7.095, 24.77], [10.495, 5.404, 21.091], [8.69, 6.519, 20.71], [5.186, 9.488, 22.761], [5.179, 1.517, 22.957], [3.362, 5.646, 21.067], [8.682, 8.241, 24.343], [6.928, 5.653, 23.244], [4.22, 8.784, 16.196], [3.272, 8.226, 20.831], [3.428, 0.404, 23.24], [6.918, 4.286, 24.72], [1.685, 9.489, 22.756], [6.522, 7.045, 16.942], [5.175, 2.992, 24.345], [2.135, 5.08, 18.799], [1.243, 2.436, 20.266], [4.958, 9.492, 20.556], [8.669, 4.24, 22.762], [6.933, 7.094, 24.771], [1.675, 4.239, 22.76], [5.277, 4.478, 20.552], [10.421, 4.286, 24.716], [3.424, 4.289, 24.717], [7.394, 4.253, 17.301], [8.953, 6.295, 18.714], [8.771, 10.144, 16.911], [4.848, 8.304, 18.874], [7.384, 2.757, 15.704], [5.934, 8.714, 17.06], [1.769, 3.153, 11.397], [2.168, 6.427, 13.352], [7.078, 9.785, 18.263], [5.27, 3.303, 13.372], [1.89, 0.636, 16.899], [0.45, 5.124, 12.265], [7.11, 9.417, 15.632], [5.727, 5.249, 16.974], [10.018, 3.394, 18.582], [2.437, 4.405, 16.975], [2.494, 2.312, 17.772], [6.895, 1.66, 17.076], [10.156, 8.071, 20.8], [7.367, 0.108, 14.052], [6.738, 0.117, 20.982], [2.602, 6.24, 16.307], [3.566, 3.503, 13.797], [5.081, 2.064, 11.868], [8.736, 1.244, 15.018], [10.479, 2.132, 15.084], [0.187, 2.703, 13.437], [1.356, 3.575, 15.593], [1.746, 4.195, 13.629], [9.208, 3.559, 15.806], [9.226, 4.65, 17.563], [8.382, 7.993, 14.779], [4.144, 4.101, 16.739], [4.949, 5.573, 18.911]]}, "structure_after_r2SCAN": {"cell_angstrom": [10.5, 10.5, 30.0], "elements": "O Si O O Si O O O Si O O O Si Si O O Si O O Si Si Si O O O O O O O Si Si O O Si O Si Si O Si O O O O O O O Si O O Si O Si O Si O Si O O O Si O O O Si O O Si Si O O O O O O Hf O O Hf O Hf O Hf O O Hf O O O O O O Hf O O Hf Hf O O Hf O Hf O O O O O O Hf Hf Hf O Hf O Hf Hf O Hf O O O O Hf O O O Hf Hf O O Hf O O O Hf O O Hf O O O Hf O O O O Mg O Nb Nb O O O Nb Mg O O Mg O Nb O O O Mg O O O O O Nb O O Mg O Nb Mg O O", "tags": "111010011110011110000000011011011100110100001000111110100110100100001011222122221211212122112121111122112111112221121122112212211222121112221221111111111111111111111111111111111", "positions_angstrom": [[10.31, 7.746, 12.507], [9.596, 9.178, 12.158], [5.936, 6.104, 9.14], [5.727, 4.44, 7.317], [5.92, 6.457, 13.324], [9.86, 3.636, 5.917], [4.069, 10.345, 7.656], [7.273, 7.991, 10.338], [1.571, 10.479, 13.41], [6.993, 3.872, 9.719], [5.581, 7.767, 12.39], [3.89, 1.062, 5.313], [5.192, 7.603, 6.101], [5.964, 1.139, 10.839], [0.686, 4.723, 9.628], [3.2, 5.816, 9.173], [1.584, 6.016, 9.276], [2.062, 2.992, 5.666], [9.553, 6.292, 6.075], [6.739, 4.906, 8.474], [4.602, 10.347, 6.11], [10.162, 10.208, 6.543], [0.714, 2.523, 7.853], [4.682, 3.587, 5.229], [3.867, 2.398, 7.572], [8.246, 9.285, 13.002], [1.359, 0.89, 14.78], [0.279, 1.008, 5.746], [8.857, 2.196, 8.939], [8.447, 8.626, 9.404], [3.622, 2.554, 5.952], [1.428, 7.008, 10.586], [7.482, 1.678, 11.119], [5.846, 8.458, 10.975], [6.201, 0.14, 6.278], [4.479, 6.776, 8.945], [1.002, 6.737, 12.153], [0.568, 1.311, 10.259], [4.22, 1.172, 8.598], [3.12, 1.238, 9.782], [7.399, 4.626, 5.341], [4.439, 8.884, 5.403], [8.222, 4.952, 7.788], [5.248, 6.187, 5.306], [5.68, 1.253, 9.248], [1.017, 6.368, 7.782], [5.783, 4.693, 5.724], [9.318, 7.638, 8.411], [6.06, 4.183, 14.72], [0.376, 4.031, 11.058], [5.577, 5.121, 12.388], [2.036, 1.617, 10.916], [0.106, 10.309, 12.724], [8.778, 4.847, 6.241], [4.748, 6.562, 14.483], [7.301, 9.563, 6.78], [8.658, 9.953, 6.002], [2.388, 0.791, 12.249], [7.369, 6.526, 13.932], [10.303, 7.266, 7.166], [5.854, 10.087, 11.303], [10.142, 0.188, 8.097], [4.367, 7.405, 7.471], [8.149, 2.863, 10.214], [7.586, 9.566, 8.383], [0.325, 8.695, 6.512], [10.347, 1.604, 8.864], [0.586, 2.57, 6.238], [9.349, 3.526, 11.055], [6.732, 8.081, 6.378], [9.412, 9.311, 10.528], [4.606, 8.041, 9.988], [8.221, 9.627, 22.404], [4.722, 6.904, 22.604], [1.222, 8.378, 23.989], [-0.348, 6.15, 16.599], [2.964, 1.982, 24.413], [9.968, 0.542, 22.883], [4.715, 4.374, 22.407], [9.968, 5.79, 22.89], [8.161, 1.485, 19.396], [4.724, 8.377, 23.994], [10.316, 1.444, 16.792], [1.199, 8.097, 18.434], [6.47, 0.54, 22.89], [4.414, 0.477, 18.738], [6.467, 1.98, 24.418], [3.063, 3.402, 20.541], [9.972, 9.673, 24.356], [1.22, 6.903, 22.602], [9.359, 8.731, 16.036], [6.263, 1.415, 18.776], [1.218, 1.654, 22.597], [6.488, 5.579, 20.747], [8.216, 3.126, 23.994], [1.084, 9.382, 20.17], [1.45, 0.326, 18.704], [6.236, 1.916, 13.977], [-0.424, 1.53, 18.832], [5.205, 2.977, 19.264], [1.216, 3.126, 23.991], [6.475, 9.673, 24.367], [2.257, 9.116, 13.842], [9.376, 9.952, 18.324], [2.971, 7.234, 24.413], [6.949, 8.258, 20.318], [2.977, 0.317, 20.809], [1.203, 4.486, 20.336], [8.188, 9.86, 20.107], [2.975, 6.985, 18.772], [9.968, 1.979, 24.414], [2.969, 5.791, 22.888], [8.22, 6.904, 22.602], [2.916, 1.804, 19.415], [9.834, 7.904, 17.739], [8.218, 1.657, 22.601], [3.112, 7.571, 14.876], [-0.432, 0.286, 20.716], [2.974, 9.676, 24.365], [9.973, 7.231, 24.418], [10.001, 5.601, 20.754], [8.166, 6.668, 20.367], [4.727, 9.624, 22.408], [4.72, 1.653, 22.604], [2.923, 5.83, 20.666], [8.222, 8.377, 23.991], [6.469, 5.789, 22.892], [4.05, 9.019, 15.959], [2.867, 8.377, 20.344], [2.969, 0.54, 22.887], [6.459, 4.422, 24.368], [1.226, 9.625, 22.404], [6.366, 7.23, 16.676], [4.716, 3.128, 23.993], [1.702, 5.179, 18.49], [0.894, 2.571, 19.907], [4.632, 9.497, 20.202], [8.21, 4.376, 22.41], [6.473, 7.23, 24.419], [1.216, 4.375, 22.408], [4.713, 4.646, 20.216], [9.961, 4.422, 24.364], [2.964, 4.425, 24.365], [7.098, 4.346, 16.969], [8.439, 6.42, 18.397], [8.457, 10.46, 16.541], [4.568, 8.308, 18.522], [7.208, 2.883, 15.444], [5.715, 8.872, 16.863], [1.793, 3.201, 11.281], [2.094, 6.472, 13.329], [6.803, 9.898, 18.157], [5.123, 3.416, 13.114], [1.715, 0.779, 16.756], [0.404, 5.196, 12.187], [6.851, 9.636, 15.418], [5.468, 5.462, 16.539], [9.695, 3.642, 18.286], [2.357, 4.35, 16.82], [2.455, 2.515, 17.525], [6.848, 1.689, 16.813], [9.631, 8.239, 20.11], [7.179, 0.204, 13.776], [6.292, 0.317, 20.666], [2.646, 6.538, 16.512], [3.432, 3.496, 13.575], [5.007, 2.151, 11.638], [8.603, 1.355, 14.73], [10.304, 2.267, 14.887], [0.194, 2.838, 13.256], [1.162, 3.834, 15.439], [1.686, 4.318, 13.554], [9.0, 3.722, 15.487], [8.943, 4.883, 17.218], [8.099, 8.109, 14.666], [3.982, 4.225, 16.182], [4.467, 5.606, 18.476]]}, "run_times": ["melt and quench of 2 cells with the learned potential PET-MAD, 64 runs (177 atoms): 2,523 to 6,088 s each on 4 vCPUs (AMD EPYC, Intel Xeon).", "r²SCAN relaxation, 128 runs (177 atoms): 108 to 919 s each on 16 vCPUs (AMD EPYC, Intel Xeon).", "HSE06 single point, 4 runs (177 atoms): 481 to 632 s each on 16 vCPUs (AMD EPYC)."]}